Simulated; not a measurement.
{"formula": "MgCdTe2", "space_group": "Pmc2_1", "property": "dielectric response", "method": {"name": "r²SCAN perturbation theory for the field, and r²SCAN+rVV10 finite displacements for the vibrations, at 0 K", "program": "dft", "known_error": "In our tests against measurements, in r²SCAN, electronic permittivities of main-group and closed-shell compounds were typically 4% too high (65 crystals), and static ones under 20 were 4% off (85, mostly measured at room temperature)."}, "notes": ["The indices and the reflectance, at normal incidence, hold well below the gap and above the vibrations, and the polarisability is by Clausius and Mossotti's relation. A single permittivity is a mean over directions, and the single index and the reflectance follow from the mean electronic permittivity. The principal indices are listed lowest first, and the birefringence is their spread.", "Tensors have x along a and y in the plane of a and b, and a Born tensor is that of the atom at its site's listed position, with a row for each direction of the field. An element's sites are numbered in the structure's order.", "The listed frequencies are harmonic, at Γ and transverse, with each degenerate set given once. Stability away from Γ wasn't calculated.", "The static permittivity is for a cell that keeps its shape, so it leaves out any part from a piezoelectric strain.", "The values leave out spin–orbit coupling.", "The remaining notes are on the crystal's structure and ground state.", "The gap in r²SCAN+rVV10 is typically 20 to 30% too narrow, by our tests.", "With spin–orbit coupling a gap in r²SCAN+rVV10 is usually too narrow, so it needn't be nearer the real one than the gap without."], "structure": {"cell": {"a": 4.588, "b": 7.908, "c": 7.498}, "sites": [["Mg", "2a", 0, 0.1665, 0], ["Cd", "2b", 0.5, 0.3332, 0.4986], ["Te", "2a", 0, 0.1639, 0.6283], ["Te", "2b", 0.5, 0.3293, 0.1211]], "relaxed_in": "r²SCAN+rVV10", "starting_structure": "a calculated one from the Alexandria database"}, "values": {"static_permittivity": 8.55, "electronic_permittivity": 5.97, "ionic_permittivity": 2.58, "refractive_index": 2.44, "principal_refractive_indices": [2.431, 2.445, 2.455], "birefringence": 0.025, "reflectance_below_the_gap": 0.176, "electronic_polarisability_Å3_per_formula_unit": 20.3, "static_permittivity_tensor": [[8.5, 0, 0], [0, 8.32, 0], [0, 0, 8.82]], "electronic_permittivity_tensor": [[5.98, 0, 0], [0, 5.91, 0], [0, 0, 6.03]], "born_charges_e": [{"site": "Mg", "mean": 1.93, "tensor": [[1.82, 0, 0], [0, 2.0, -0.1], [0, 0.16, 1.98]]}, {"site": "Cd", "mean": 2.12, "tensor": [[2.18, 0, 0], [0, 1.99, -0.09], [0, 0.15, 2.2]]}, {"site": "Te1", "mean": -2.07, "tensor": [[-2.13, 0, 0], [0, -2.0, 0.06], [0, -0.01, -2.08]]}, {"site": "Te2", "mean": -1.98, "tensor": [[-1.87, 0, 0], [0, -1.99, 0.03], [0, -0.02, -2.1]]}], "infrared_active_frequencies_cm-1": [31, 43, 50, 60, 101, 119, 122, 134, 140, 142, 146, 146, 241, 245, 250, 253, 259], "permittivity_that_each_adds": [0.0, 0.07, 0.0, 0.09, 0.03, 0.01, 0.02, 0.14, 0.43, 0.37, 0.03, 0.28, 0.18, 0.34, 0.22, 0.13, 0.22], "other_optical_frequencies_cm-1": [28, 37, 139, 246], "highest_polar_longitudinal_frequency_cm-1": 280}, "ground_state": {"method": "r²SCAN+rVV10", "program": "dft", "energy_above_hull_meV_per_atom": 4, "magnetic_order": "none"}, "notes_on_the_results": {"notes": ["Of the 2.58 that the ions add to the mean permittivity, 0.43 comes from the vibration at 140 cm⁻¹ (kinetic energy 55% Te and 45% Cd), 0.37 from that at 142 cm⁻¹ (52% Cd and 48% Te) and 0.34 from that at 245 cm⁻¹ (83% Mg and 17% Te). The lowest vibration that adds 0.1 or more is at 134 cm⁻¹ (64% Cd and 35% Te), and adds 0.14. The polar vibrations' mean frequency, weighted by what each adds and taken over inverse squares, is 150 cm⁻¹. That leaves out those under 60 cm⁻¹, which together add only 0.08.", "The lowest optical vibration's kinetic energy is 53% Cd and 47% Te, and the highest one's 92% Mg."]}, "run_times": {"this_property": ["r²SCAN+rVV10 finite-difference Γ-point phonons with their ground state (8 atoms, 54 k-points): 47 s on 16 vCPUs (AMD EPYC).", "r²SCAN DFPT permittivity and Born charges with their ground state (8 atoms, 54 k-points, 128-point k-mesh for the density and further k-points of its own for the field's response): 57 s on 16 vCPUs (AMD EPYC).", "Together these used 28 vCPU-minutes."]}}